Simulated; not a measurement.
{"formula": "La6CN2", "space_group": "C2/m", "property": "Bader charges", "method": {"name": "r²SCAN+rVV10, with Bader's analysis of the density", "program": "our DFT code", "known_error": "In our tests on over 100 crystals, our DFT code's and VASP's mean charges of an element differed by 0.01 e in the median, and by about 0.3 e at most, in perchlorates, where our DFT code's match a calculation with all the electrons."}, "notes": ["Sites are numbered by element in the order of the structure's list, and are given only where an element's atoms differ by 0.05 e or more.", "A Bader charge is not an oxidation state: in a salt it's usually smaller, and in an alloy it also counts how the atoms share the space.", "Our own script averages the atoms' charges, and gives any maximum of the density on a bond between two like atoms of a non-metal or metalloid to those atoms.", "Electrons between the atoms, as in an electride, count as an atom's unless the density has a maximum there.", "The remaining notes are on the crystal's structure and ground state.", "r²SCAN+rVV10 can give a metal moments that are too large, or that the real one lacks, and can choose the wrong order."], "values": {"mean_charges_e": {"La": 0.93, "C": -1.98, "N": -1.82}, "charges_of_unlike_sites_e": {"La1": 0.99, "La2": 0.85, "La3": 0.96}, "mean_basin_volumes_Å3": {"La": 31.7, "C": 17.8, "N": 15.0}}, "structure": {"cell": {"a": 17.902, "b": 3.718, "c": 7.586, "beta": 109.71}, "sites": [["La", "4i", 0.1538, 0, 0.0904], ["La", "4i", 0.1819, 0, 0.5743], ["La", "4i", 0.4822, 0, 0.752], ["C", "2a", 0, 0, 0], ["N", "4i", 0.3303, 0, 0.6641]], "relaxed_in": "r²SCAN+rVV10", "starting_structure": "a calculated one from the Alexandria database"}, "ground_state": {"method": "r²SCAN+rVV10", "program": "our DFT code", "energy_above_hull_meV_per_atom": 11, "magnetic_order": "ferromagnetic", "kind_of_order_is_decided_in_this_method": false}, "run_times": {"this_property": ["Our DFT code, r²SCAN+rVV10 single point with Bader charges (9 atoms, 405 k-points, spin-polarised): 66 s on 16 vCPUs (AMD EPYC)."]}}